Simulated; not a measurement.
{"formula": "CaRh3B2", "space_group": "P6/mmm", "property": "surface energy and work function", "of": {"face": "(1 1 -2 0)", "terminations": ["CaRhB2, with 2 Rh at 1.39 Å beneath it as cut", "2 Rh, with CaRhB2 at 1.39 Å beneath it as cut"]}, "method": {"name": "r²SCAN on a slab", "program": "dft", "known_error": "In our r²SCAN tests, work functions were 0.2 eV too low on average and up to 0.7 (37 faces of 16 crystals), and five elements' mean surface energies within 21% of measurement; compounds' are untested."}, "notes": ["The surface stress is rough: in our test on one face of a metal, it went from 0.8 to 1.9 N/m with the mesh and the thickness.", "The cut breaks 28.5 Ca–Rh (3.14 Å), 14.3 Ca–B (3.21 Å), 14.3 Rh–B (2.17 Å) and 14.3 Rh–Rh (2.78 Å) bonds per nm², for the two new faces together.", "The slab's two sides differ, so its energy and stress are their means, and any pair of numbers is in the order of the terminations.", "The slab is bare and stoichiometric. A learned potential (PET-OMat) chose its cut and starting positions, from which r²SCAN relaxed it, with its middle held. A reconstruction may have been missed, and no other thickness was tried."], "caution": "Some of these results are doubtful; see the notes after them.", "structure": {"cell": {"a": 5.56, "c": 2.914}, "sites": [["Ca", "1a", 0, 0, 0], ["Rh", "3g", 0.5, 0, 0.5], ["B", "2c", "1/3", "2/3", 0]], "relaxed_in": "r²SCAN", "starting_structure": "a measured one from the Crystallography Open Database", "slab": {"atoms": 30, "thickness_A": 13.9, "surface_cell": {"a": 2.91, "b": 9.63, "gamma": 90.0}}}, "values": {"mean_surface_energy_J_per_m2": 2.36, "work_function_eV": [3.29, 3.94], "mean_tensile_surface_stress_averaged_over_directions_N_per_m": 0.1, "outer_atoms_move_out_from_slab_middle_A": [{"Ca": -0.23, "Rh": -0.11, "B": -0.23}, {"Rh": -0.13}]}, "ground_state": {"method": "r²SCAN", "program": "dft", "energy_above_hull_meV_per_atom": 0, "magnetic_order": "none"}, "notes_on_the_results": {"notes": ["The final run, on a finer mesh than the relaxation's, leaves forces of up to 0.08 eV/Å, so the moves are rough.", "Another cut of this face gives 2.19 J/m²."]}, "run_times": {"this_property": ["The learned potential PET-OMat, first guess at the structure, which DFT may not use (6 atoms): 8 s on 4 vCPUs (AMD EPYC).", "The learned potential PET-OMat, screening and relaxations of candidate slabs, 4 runs (at most 112 atoms): from 31 s (1 face) to 3.2 min (10 faces) on 16 vCPUs (AMD EPYC), summing to 5.1 min.", "r²SCAN relaxation in a fixed cell, 7 runs (cell with vacuum): from 17 s (18 atoms, 91 k-points, 5 steps) to 72 s (30 atoms, 52 k-points, 5 steps) on 16 vCPUs, summing to 4.5 min.", "r²SCAN single point, 9 runs: from 10 s (12 atoms, 1,380 k-points) to 3.5 min (60 atoms, 60 k-points, cell with vacuum) on 16 vCPUs, summing to 8.6 min.", "r²SCAN single point, 3 runs (6 atoms): from 12 s (2,300 k-points) to 39 s (2,660 k-points) on 4 vCPUs (Intel Xeon), summing to 77 s.", "Together these used 5.0 vCPU-hours.", "These runs were for 7 cuts of its faces together."]}}